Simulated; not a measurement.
{"material": "amorphous Ta₂O₅ on SiGe", "family": "amorphous insulators on silicon, germanium and other cubic channels", "design": {"channel": "SiGe", "host": "Ta", "guest": null, "share": 0.1, "nitrogen": 0}, "what": "one periodic stack of amorphous Ta₂O₅ and SiGe(001), with two interfaces", "formula": "Ta32Ge44O96Si44", "method": "A stack is periodic, with two abrupt interfaces on SiGe(001), and has no native oxide, interlayer, hydrogen or fixed charge. The insulator has just enough extra anions to take the electrons of the faces' cut bonds. The channel is an unstrained, ordered cell of eight atoms, and not a random alloy. The insulator was melted and quenched between the faces by the learned potential PET-MAD, with every mass set to 25 u, under restraints that keep the channel whole, its back bonds free of anions, the anions apart and the film unpolarised. Then r²SCAN relaxed it for up to about eight steps at one k-point, with the channel's inner planes held, and lined up the two sides by the potentials at their atoms. The insulator's edges are medians over 6 cells of the glass alone, which PET-MAD quenched and r²SCAN relaxed. They are from PBE0 with 1/ε∞ of exact exchange, in one snapshot of PET-MAD's zero-point and 300 K vibrations. The channel's edges are HSE06's at r²SCAN's lattice, with the valence edge raised as spin–orbit coupling raises r²SCAN's. The code is our DFT code, but for the channel's lattice and spin–orbit shift and the glass's ε∞, which are VASP's.", "check_against_measurements": {"summary": "This method failed its check, against internal photoemission from one group on 12 channels and photoemission from seven groups on silicon. Between channels, a change in the insulator's conduction edge over the channel's valence edge was 0.68 eV off (root mean square), where 0.5 was allowed and predicting no change gives 0.70. A change of insulator was 0.69 eV off for electrons, against 0.64, and 0.87 for holes, against 0.92. Without silica, both were about twice as far off as predicting no change. Against internal photoemission, the conduction edges of insulators other than silica lay 0.5 eV too low on silicon, on average, and 0.5 eV too high on germanium. Barriers for holes were 0.7 eV too high on average, and Al₂O₃'s and HfO₂'s on silicon 0.9 to 2.3 eV too high. Nine of the alloy channels weren't compared, SiGe among them. The channel's gap, which the barrier for electrons subtracts, is unchecked, as are the density, the permittivity and the bonds.", "properties": {}}, "caveats": ["The potential feels no long-range field, and it sets where the ions near the interface end up, and so the interface's dipole. Melting eight pairs again in r²SCAN moved their mean barriers by up to 0.7 eV, and the standard errors leave that out.", "A stack has a gap if r²SCAN gives it over 0.3 eV at its one k-point. The others are averaged in, and the mean is unsound if they are the majority.", "By our own rule, a cell is partly crystallised if its cations' strongest Bragg peak is over half a perfect crystal's. Glassy ones have 0.15 to 0.4 of it, and some lie between.", "The hybrid's gaps of these glasses can miss those of real films by about 2 eV either way. Silica's is 9.9 eV against a measured 8.9 (Afanas'ev and Stesmans, 2000)."], "this_stack": {"electron_barrier_ev": 0.916, "hole_barrier_ev": 3.882, "r2scan_gap_at_one_k_point_ev": 1.025}, "mean_of_all_stacks": {"electron_barrier_ev": 0.824, "hole_barrier_ev": 3.975, "percent_with_a_gap": 80.0}, "partly_crystallised": false, "strongest_bragg_peak_of_the_cations": 0.291, "mean_atom_of_the_channel_faces": {"bonds_to_insulator_anions": 2.125, "bonds_to_insulator_cations": 0.0, "bonds_along_the_face": 0.0, "share_with_under_four_bonds": 0.0}, "largest_force_left_ev_angstrom": 0.571, "quench_ps": 13.8, "structure_from_learned_potential": {"lattice_angstrom": [[11.106, 0.0, 0.0], [0.0, 11.106, 0.0], [0.0, 0.0, 32.394]], "sites_fractional": [["Si", 0.0226, 0.0279, 0.425], ["Ge", 0.2249, 0.2331, 0.4215], ["Si", 0.9851, 0.4694, 0.4353], ["Ge", 0.2681, 0.7653, 0.4313], ["Si", 0.4838, 0.9672, 0.4313], ["Ge", 0.785, 0.2563, 0.4259], ["Si", 0.5381, 0.5164, 0.4324], ["Ge", 0.7269, 0.7434, 0.4287], ["Si", 0.112, 0.3779, 0.3837], ["Ge", 0.3856, 0.1185, 0.3882], ["Si", 0.1255, 0.8769, 0.3874], ["Ge", 0.3858, 0.6182, 0.3899], ["Si", 0.6311, 0.3741, 0.3881], ["Ge", 0.8917, 0.1264, 0.3789], ["Si", 0.6138, 0.8723, 0.3833], ["Ge", 0.8861, 0.6236, 0.3921], ["Si", 0.0057, 0.2553, 0.3386], ["Ge", 0.2506, 0.0012, 0.3437], ["Si", 0.0036, 0.7494, 0.3455], ["Ge", 0.2485, 0.5028, 0.345], ["Si", 0.5056, 0.2501, 0.3451], ["Ge", 0.746, 0.0005, 0.3433], ["Si", 0.4979, 0.7444, 0.3424], ["Ge", 0.7526, 0.504, 0.3451], ["Si", 0.1223, 0.125, 0.3], ["Ge", 0.3778, 0.375, 0.3], ["Si", 0.1223, 0.625, 0.3], ["Ge", 0.3778, 0.875, 0.3], ["Si", 0.6223, 0.125, 0.3], ["Ge", 0.8778, 0.375, 0.3], ["Si", 0.6223, 0.625, 0.3], ["Ge", 0.8778, 0.875, 0.3], ["Si", 0.0027, 0.0, 0.2571], ["Ge", 0.2472, 0.25, 0.2571], ["Si", 0.0027, 0.5, 0.2571], ["Ge", 0.2472, 0.75, 0.2571], ["Si", 0.5027, 0.0, 0.2571], ["Ge", 0.7472, 0.25, 0.2571], ["Si", 0.5027, 0.5, 0.2571], ["Ge", 0.7472, 0.75, 0.2571], ["Si", 0.1223, 0.375, 0.2143], ["Ge", 0.3778, 0.125, 0.2143], ["Si", 0.1223, 0.875, 0.2143], ["Ge", 0.3778, 0.625, 0.2143], ["Si", 0.6223, 0.375, 0.2143], ["Ge", 0.8778, 0.125, 0.2143], ["Si", 0.6223, 0.875, 0.2143], ["Ge", 0.8778, 0.625, 0.2143], ["Si", 0.0027, 0.25, 0.1714], ["Ge", 0.2472, 0.0, 0.1714], ["Si", 0.0027, 0.75, 0.1714], ["Ge", 0.2472, 0.5, 0.1714], ["Si", 0.5027, 0.25, 0.1714], ["Ge", 0.7472, 0.0, 0.1714], ["Si", 0.5027, 0.75, 0.1714], ["Ge", 0.7472, 0.5, 0.1714], ["Si", 0.1223, 0.125, 0.1286], ["Ge", 0.3778, 0.375, 0.1286], ["Si", 0.1223, 0.625, 0.1286], ["Ge", 0.3778, 0.875, 0.1286], ["Si", 0.6223, 0.125, 0.1286], ["Ge", 0.8778, 0.375, 0.1286], ["Si", 0.6223, 0.625, 0.1286], ["Ge", 0.8778, 0.875, 0.1286], ["Si", 0.9966, 0.0055, 0.0863], ["Ge", 0.2375, 0.2548, 0.0815], ["Si", 0.9974, 0.496, 0.0823], ["Ge", 0.2539, 0.7434, 0.0895], ["Si", 0.4949, 0.0054, 0.0855], ["Ge", 0.7508, 0.2492, 0.0881], ["Si", 0.5011, 0.5036, 0.0847], ["Ge", 0.7418, 0.7502, 0.0826], ["Si", 0.1004, 0.3664, 0.0335], ["Ge", 0.3701, 0.1297, 0.0395], ["Si", 0.1226, 0.8668, 0.0527], ["Ge", 0.378, 0.6342, 0.0418], ["Si", 0.6307, 0.3774, 0.0465], ["Ge", 0.8831, 0.1416, 0.0427], ["Si", 0.6044, 0.8764, 0.0423], ["Ge", 0.8649, 0.6119, 0.0378], ["Si", 0.9825, 0.264, 0.9764], ["Ge", 0.25, 0.9669, 0.0038], ["Si", 0.0114, 0.742, 0.0099], ["Ge", 0.2124, 0.5357, 0.9989], ["Si", 0.519, 0.2521, 0.0053], ["Ge", 0.7139, 0.0367, 0.0058], ["Si", 0.4741, 0.7744, 0.9907], ["Ge", 0.7541, 0.46, 0.9877], ["O", 0.3091, 0.5052, 0.5192], ["O", 0.8567, 0.4429, 0.7825], ["Ta", 0.3822, 0.3397, 0.503], ["O", 0.3607, 0.8665, 0.9815], ["O", 0.6302, 0.3402, 0.8245], ["O", 0.0935, 0.6447, 0.6461], ["O", 0.5131, 0.1464, 0.8517], ["O", 0.2361, 0.2674, 0.718], ["O", 0.059, 0.6125, 0.7434], ["Ta", 0.5654, 0.1119, 0.7959], ["O", 0.9804, 0.1177, 0.9653], ["O", 0.992, 0.532, 0.9087], ["O", 0.6089, 0.1513, 0.9852], ["Ta", 0.4229, 0.7947, 0.8149], ["O", 0.509, 0.5516, 0.8926], ["O", 0.378, 0.8767, 0.4473], ["Ta", 0.879, 0.0712, 0.835], ["O", 0.4443, 0.768, 0.6939], ["Ta", 0.9909, 0.0379, 0.5739], ["O", 0.3598, 0.0602, 0.9045], ["O", 0.6915, 0.149, 0.6627], ["Ta", 0.121, 0.2971, 0.5728], ["O", 0.1228, 0.9939, 0.8739], ["O", 0.9666, 0.1772, 0.6938], ["O", 0.469, 0.8097, 0.8763], ["O", 0.3007, 0.534, 0.6991], ["O", 0.2871, 0.8998, 0.8369], ["O", 0.2612, 0.337, 0.4608], ["O", 0.2056, 0.0873, 0.6584], ["Ta", 0.4249, 0.6233, 0.6702], ["O", 0.5193, 0.2746, 0.5383], ["O", 0.1643, 0.9721, 0.9547], ["O", 0.1209, 0.123, 0.4433], ["O", 0.8752, 0.5588, 0.6945], ["Ta", 0.3797, 0.2125, 0.8773], ["O", 0.898, 0.965, 0.5342], ["O", 0.0012, 0.2652, 0.6236], ["Ta", 0.248, 0.931, 0.9046], ["O", 0.426, 0.0092, 0.6983], ["O", 0.9434, 0.2179, 0.8533], ["Ta", 0.0932, 0.6711, 0.9109], ["O", 0.4926, 0.4411, 0.4716], ["O", 0.2332, 0.996, 0.7595], ["O", 0.3448, 0.7896, 0.763], ["Ta", 0.3117, 0.0552, 0.6075], ["O", 0.4692, 0.3718, 0.9785], ["O", 0.2561, 0.1692, 0.8355], ["O", 0.0498, 0.3047, 0.9323], ["O", 0.063, 0.8905, 0.6011], ["O", 0.7779, 0.9852, 0.9579], ["O", 0.4153, 0.1792, 0.4795], ["Ta", 0.1776, 0.7725, 0.6156], ["Ta", 0.5319, 0.1463, 0.684], ["Ta", 0.2428, 0.5086, 0.8316], ["Ta", 0.6546, 0.4496, 0.7813], ["O", 0.5973, 0.1198, 0.7383], ["Ta", 0.134, 0.2359, 0.6713], ["O", 0.8809, 0.0125, 0.8887], ["O", 0.6275, 0.625, 0.446], ["O", 0.8124, 0.3901, 0.8798], ["Ta", 0.5577, 0.7167, 0.9121], ["O", 0.3377, 0.4087, 0.8647], ["O", 0.166, 0.0949, 0.579], ["Ta", 0.4042, 0.4388, 0.9296], ["O", 0.9973, 0.1942, 0.5477], ["O", 0.1426, 0.6338, 0.856], ["O", 0.8748, 0.6941, 0.799], ["Ta", 0.7753, 0.9947, 0.4908], ["O", 0.883, 0.3707, 0.4477], ["O", 0.3616, 0.6383, 0.825], ["O", 0.0982, 0.4098, 0.8446], ["O", 0.4273, 0.2279, 0.78], ["Ta", 0.1857, 0.0277, 0.8147], ["Ta", 0.7262, 0.4779, 0.6875], ["Ta", 0.9832, 0.3699, 0.8839], ["O", 0.6805, 0.555, 0.8313], ["O", 0.2544, 0.5168, 0.944], ["Ta", 0.8889, 0.5814, 0.7562], ["O", 0.3088, 0.8908, 0.6126], ["O", 0.4445, 0.1365, 0.6319], ["O", 0.0729, 0.4088, 0.6874], ["O", 0.257, 0.4435, 0.7783], ["O", 0.5679, 0.0085, 0.4702], ["Ta", 0.8568, 0.2031, 0.6518], ["O", 0.5766, 0.8277, 0.9554], ["O", 0.4963, 0.4642, 0.7613], ["O", 0.5819, 0.5481, 0.6643], ["O", 0.3223, 0.2855, 0.9273], ["O", 0.467, 0.646, 0.9605], ["O", 0.6749, 0.0471, 0.5365], ["O", 0.407, 0.0449, 0.5564], ["O", 0.1009, 0.6589, 0.9783], ["O", 0.2662, 0.2835, 0.544], ["O", 0.2448, 0.7636, 0.913], ["Ta", 0.7384, 0.7498, 0.8295], ["O", 0.6959, 0.3648, 0.7284], ["Ta", 0.5197, 0.1135, 0.5215], ["O", 0.9474, 0.852, 0.9862], ["O", 0.2117, 0.7072, 0.4788], ["Ta", 0.6521, 0.4374, 0.8786], ["O", 0.9244, 0.9807, 0.4572], ["O", 0.2147, 0.3079, 0.6254], ["O", 0.208, 0.822, 0.6818], ["O", 0.6862, 0.4918, 0.9383], ["O", 0.3392, 0.658, 0.6247], ["Ta", 0.1668, 0.5826, 0.5175], ["Ta", 0.3167, 0.8932, 0.7173], ["O", 0.7406, 0.8345, 0.4745], ["O", 0.1648, 0.6938, 0.564], ["O", 0.0175, 0.0318, 0.8022], ["Ta", 0.9367, 0.9669, 0.9417], ["O", 0.5277, 0.3273, 0.898], ["O", 0.7141, 0.7256, 0.8873], ["O", 0.4689, 0.2983, 0.6977], ["O", 0.8749, 0.0702, 0.6143], ["O", 0.7118, 0.5913, 0.7444], ["O", 0.4961, 0.9637, 0.7974], ["O", 0.7342, 0.1206, 0.8097], ["O", 0.7856, 0.3658, 0.6496], ["O", 0.7924, 0.9033, 0.8268], ["Ta", 0.3692, 0.3437, 0.7459], ["O", 0.9956, 0.8037, 0.9106], ["Ta", 0.1274, 0.5581, 0.6937], ["O", 0.0911, 0.4527, 0.5547], ["O", 0.757, 0.1547, 0.4675], ["O", 0.8565, 0.3394, 0.9743], ["O", 0.0526, 0.5239, 0.4755], ["O", 0.5892, 0.7553, 0.8034]]}, "structure_after_r2scan": {"lattice_angstrom": [[11.106, 0.0, 0.0], [0.0, 11.106, 0.0], [0.0, 0.0, 32.394]], "sites_fractional": [["Si", 0.0202, 0.0266, 0.4245], ["Ge", 0.2227, 0.2273, 0.4191], ["Si", 0.9827, 0.4643, 0.4309], ["Ge", 0.2706, 0.7672, 0.4274], ["Si", 0.4833, 0.966, 0.4299], ["Ge", 0.7818, 0.2565, 0.4238], ["Si", 0.5404, 0.5136, 0.4296], ["Ge", 0.7255, 0.74, 0.4272], ["Si", 0.1122, 0.3722, 0.3818], ["Ge", 0.3861, 0.1175, 0.3877], ["Si", 0.1238, 0.8758, 0.387], ["Ge", 0.3857, 0.6165, 0.3891], ["Si", 0.6312, 0.3721, 0.386], ["Ge", 0.8891, 0.1246, 0.3786], ["Si", 0.6141, 0.8696, 0.3829], ["Ge", 0.8857, 0.6242, 0.3916], ["Si", 0.0027, 0.2522, 0.3377], ["Ge", 0.2495, 0.0001, 0.3432], ["Si", 0.0031, 0.7492, 0.3447], ["Ge", 0.2479, 0.5009, 0.344], ["Si", 0.504, 0.2493, 0.344], ["Ge", 0.7448, 0.9982, 0.3425], ["Si", 0.4973, 0.7435, 0.3417], ["Ge", 0.7532, 0.5036, 0.3442], ["Si", 0.1223, 0.125, 0.3], ["Ge", 0.3778, 0.375, 0.3], ["Si", 0.1223, 0.625, 0.3], ["Ge", 0.3778, 0.875, 0.3], ["Si", 0.6223, 0.125, 0.3], ["Ge", 0.8778, 0.375, 0.3], ["Si", 0.6223, 0.625, 0.3], ["Ge", 0.8778, 0.875, 0.3], ["Si", 0.0027, 0.0, 0.2571], ["Ge", 0.2472, 0.25, 0.2571], ["Si", 0.0027, 0.5, 0.2571], ["Ge", 0.2472, 0.75, 0.2571], ["Si", 0.5027, 0.0, 0.2571], ["Ge", 0.7472, 0.25, 0.2571], ["Si", 0.5027, 0.5, 0.2571], ["Ge", 0.7472, 0.75, 0.2571], ["Si", 0.1223, 0.375, 0.2143], ["Ge", 0.3778, 0.125, 0.2143], ["Si", 0.1223, 0.875, 0.2143], ["Ge", 0.3778, 0.625, 0.2143], ["Si", 0.6223, 0.375, 0.2143], ["Ge", 0.8778, 0.125, 0.2143], ["Si", 0.6223, 0.875, 0.2143], ["Ge", 0.8778, 0.625, 0.2143], ["Si", 0.0027, 0.25, 0.1714], ["Ge", 0.2472, 0.0, 0.1714], ["Si", 0.0027, 0.75, 0.1714], ["Ge", 0.2472, 0.5, 0.1714], ["Si", 0.5027, 0.25, 0.1714], ["Ge", 0.7472, 0.0, 0.1714], ["Si", 0.5027, 0.75, 0.1714], ["Ge", 0.7472, 0.5, 0.1714], ["Si", 0.1223, 0.125, 0.1286], ["Ge", 0.3778, 0.375, 0.1286], ["Si", 0.1223, 0.625, 0.1286], ["Ge", 0.3778, 0.875, 0.1286], ["Si", 0.6223, 0.125, 0.1286], ["Ge", 0.8778, 0.375, 0.1286], ["Si", 0.6223, 0.625, 0.1286], ["Ge", 0.8778, 0.875, 0.1286], ["Si", 0.9992, 0.0042, 0.0858], ["Ge", 0.2407, 0.2525, 0.0818], ["Si", 0.0009, 0.4951, 0.0845], ["Ge", 0.258, 0.7412, 0.0896], ["Si", 0.4977, 0.0047, 0.0858], ["Ge", 0.7511, 0.2483, 0.0884], ["Si", 0.5005, 0.5033, 0.0852], ["Ge", 0.7403, 0.7543, 0.0838], ["Si", 0.1035, 0.3665, 0.0351], ["Ge", 0.3781, 0.1311, 0.0389], ["Si", 0.1314, 0.867, 0.0522], ["Ge", 0.3787, 0.6293, 0.0402], ["Si", 0.6311, 0.3783, 0.048], ["Ge", 0.881, 0.138, 0.0422], ["Si", 0.6004, 0.8736, 0.0414], ["Ge", 0.8746, 0.6199, 0.0432], ["Si", 0.9756, 0.2639, 0.9839], ["Ge", 0.2672, 0.9613, 0.0047], ["Si", 0.019, 0.7414, 0.0109], ["Ge", 0.2141, 0.529, 0.001], ["Si", 0.5289, 0.252, 0.0044], ["Ge", 0.7139, 0.0325, 0.0061], ["Si", 0.477, 0.7536, 0.9893], ["Ge", 0.7674, 0.4746, 0.9985], ["O", 0.3141, 0.5011, 0.5138], ["O", 0.8751, 0.4307, 0.7734], ["Ta", 0.3863, 0.3349, 0.499], ["O", 0.3733, 0.8572, 0.9744], ["O", 0.6471, 0.3179, 0.8144], ["O", 0.0948, 0.6868, 0.646], ["O", 0.5389, 0.1359, 0.8539], ["O", 0.2371, 0.2856, 0.7194], ["O", 0.0779, 0.6085, 0.7406], ["Ta", 0.5884, 0.1137, 0.798], ["O", 0.9872, 0.1182, 0.9673], ["O", 0.9857, 0.5372, 0.9085], ["O", 0.6165, 0.1507, 0.9837], ["Ta", 0.4693, 0.7926, 0.826], ["O", 0.5545, 0.5315, 0.8925], ["O", 0.3763, 0.8778, 0.4463], ["Ta", 0.9055, 0.0733, 0.8358], ["O", 0.4765, 0.7821, 0.6874], ["Ta", 0.9915, 0.0428, 0.5709], ["O", 0.4002, 0.0378, 0.9166], ["O", 0.7033, 0.1578, 0.6634], ["Ta", 0.1261, 0.3002, 0.5701], ["O", 0.1565, 0.9664, 0.8783], ["O", 0.9728, 0.2157, 0.6933], ["O", 0.5301, 0.7721, 0.88], ["O", 0.3387, 0.5534, 0.7012], ["O", 0.3402, 0.8997, 0.8478], ["O", 0.2666, 0.3329, 0.4572], ["O", 0.2035, 0.1104, 0.6611], ["Ta", 0.4437, 0.6385, 0.6654], ["O", 0.5177, 0.2694, 0.5366], ["O", 0.1805, 0.9685, 0.9561], ["O", 0.1204, 0.1201, 0.443], ["O", 0.8892, 0.5583, 0.689], ["Ta", 0.4067, 0.181, 0.8872], ["O", 0.887, 0.9747, 0.534], ["O", 0.0092, 0.2864, 0.622], ["Ta", 0.2822, 0.9065, 0.9129], ["O", 0.4405, 0.012, 0.7041], ["O", 0.9496, 0.2295, 0.8527], ["Ta", 0.0891, 0.6721, 0.9115], ["O", 0.4997, 0.4323, 0.4685], ["O", 0.2672, 0.9674, 0.7703], ["O", 0.4222, 0.7788, 0.766], ["Ta", 0.3075, 0.0671, 0.6122], ["O", 0.484, 0.3654, 0.9745], ["O", 0.2856, 0.1578, 0.8441], ["O", 0.0424, 0.3082, 0.9372], ["O", 0.0657, 0.8903, 0.5915], ["O", 0.7811, 0.9844, 0.957], ["O", 0.4104, 0.1689, 0.4793], ["Ta", 0.1808, 0.7735, 0.6058], ["Ta", 0.5421, 0.1473, 0.6864], ["Ta", 0.25, 0.5253, 0.8349], ["Ta", 0.6714, 0.4471, 0.7726], ["O", 0.6144, 0.1305, 0.7401], ["Ta", 0.1402, 0.2673, 0.6697], ["O", 0.9076, 0.0238, 0.89], ["O", 0.6285, 0.6211, 0.4453], ["O", 0.8081, 0.3861, 0.8864], ["Ta", 0.6276, 0.6703, 0.9225], ["O", 0.3485, 0.4526, 0.872], ["O", 0.1653, 0.1014, 0.5804], ["Ta", 0.4159, 0.4491, 0.9289], ["O", 0.9996, 0.1989, 0.5457], ["O", 0.1356, 0.6442, 0.8551], ["O", 0.8971, 0.6779, 0.7956], ["Ta", 0.7674, 0.9958, 0.4886], ["O", 0.8796, 0.3698, 0.4459], ["O", 0.3686, 0.6536, 0.828], ["O", 0.1152, 0.4124, 0.8529], ["O", 0.433, 0.2243, 0.7812], ["Ta", 0.2171, 0.0154, 0.8241], ["Ta", 0.7385, 0.4862, 0.6792], ["Ta", 0.9891, 0.371, 0.8879], ["O", 0.695, 0.5351, 0.8248], ["O", 0.2617, 0.5023, 0.9486], ["Ta", 0.9085, 0.5731, 0.7502], ["O", 0.2947, 0.9018, 0.62], ["O", 0.4496, 0.1358, 0.6353], ["O", 0.1287, 0.4521, 0.6766], ["O", 0.2751, 0.4472, 0.7838], ["O", 0.5658, 0.0028, 0.4701], ["Ta", 0.8641, 0.2179, 0.6499], ["O", 0.6047, 0.7891, 0.9627], ["O", 0.5108, 0.4605, 0.7599], ["O", 0.5979, 0.5624, 0.657], ["O", 0.332, 0.2867, 0.9235], ["O", 0.4681, 0.6263, 0.9544], ["O", 0.6685, 0.0453, 0.536], ["O", 0.4014, 0.0455, 0.5606], ["O", 0.1017, 0.654, 0.9782], ["O", 0.2661, 0.2828, 0.5396], ["O", 0.2525, 0.7425, 0.9153], ["Ta", 0.7792, 0.7467, 0.8307], ["O", 0.706, 0.3682, 0.7181], ["Ta", 0.5123, 0.1068, 0.5225], ["O", 0.9525, 0.8494, 0.9868], ["O", 0.213, 0.7036, 0.474], ["Ta", 0.6575, 0.4073, 0.8661], ["O", 0.9213, 0.9838, 0.4577], ["O", 0.2294, 0.306, 0.6206], ["O", 0.2392, 0.7787, 0.7035], ["O", 0.7132, 0.5462, 0.9522], ["O", 0.3347, 0.6677, 0.6238], ["Ta", 0.1705, 0.5761, 0.5107], ["Ta", 0.3569, 0.8775, 0.7277], ["O", 0.7419, 0.8329, 0.4727], ["O", 0.1729, 0.6912, 0.5567], ["O", 0.0535, 0.0395, 0.8077], ["Ta", 0.9414, 0.9696, 0.9443], ["O", 0.5372, 0.3154, 0.8956], ["O", 0.7648, 0.7049, 0.8867], ["O", 0.4732, 0.2954, 0.6998], ["O", 0.8929, 0.0795, 0.6162], ["O", 0.7274, 0.5886, 0.7402], ["O", 0.5292, 0.9614, 0.8007], ["O", 0.7589, 0.1077, 0.8089], ["O", 0.79, 0.376, 0.6398], ["O", 0.8406, 0.8972, 0.8292], ["Ta", 0.3752, 0.3435, 0.7486], ["O", 0.9973, 0.8057, 0.912], ["Ta", 0.1687, 0.6056, 0.6921], ["O", 0.0968, 0.4558, 0.5518], ["O", 0.7494, 0.1552, 0.4658], ["O", 0.8545, 0.3498, 0.9791], ["O", 0.0566, 0.5139, 0.4709], ["O", 0.6322, 0.7564, 0.8053]]}, "definitions": "The barrier for holes is the channel's valence edge less the insulator's, and that for electrons is the insulator's conduction edge less the channel's. By our own rule, the glass's valence edge passes over one filled level for every 20 anions, which in oxides usually puts it 0.2 to 0.7 eV under the highest, and with nitrogen can put it further. Its conduction edge passes over up to as many empty levels that are spread over fewer than ten atoms.", "run_times": ["r²SCAN and HSE06 on the channel's crystal in our DFT code (8 atoms): 40 s on 16 vCPUs (AMD EPYC).", "melt, quench and vibrations of the glass with PET-MAD, 6 runs (98 atoms): 900 to 1,981 s each on 4 vCPUs (AMD EPYC, Intel Xeon).", "r²SCAN relaxation of the glass in our DFT code, 6 runs (98 atoms): 135 to 507 s each on 16 vCPUs (AMD EPYC, Intel Xeon).", "levels of the glass in our DFT code, once with HSE06 and twice with dielectric-dependent PBE0, 6 runs (98 atoms): 205 to 414 s each on 16 vCPUs (AMD EPYC).", "melt and quench of the insulator on the channel with PET-MAD, 10 runs (216 atoms): 1,024 to 3,684 s each on 16 vCPUs (AMD EPYC).", "r²SCAN relaxation of the stack in our DFT code, 10 runs (216 atoms): 202 to 468 s each on 16 vCPUs (AMD EPYC, Intel Xeon)."]}